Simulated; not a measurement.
{"formula": "TlCl", "space_group": "Cmcm", "property": "large polarons", "method": {"name": "r²SCAN+rVV10, by Fröhlich's model and Feynman's solution of it, from the band masses, the Born charges and the vibrations at Γ, with the response to a field in r²SCAN", "program": "dft", "known_error": "In our tests on six simple semiconductors and halides, the electrons' coupling lay within 20% of the value that follows from measurements in five (listed by Devreese, arXiv:cond-mat/0004497) and was half of it in CuCl (whose measured phonon we took from memory), and holes, edges of d or f bands and compounds of Pb, Bi or Po weren't tested."}, "notes": ["Spin–orbit coupling is left out. Where an edge is made of the levels of Tl, other than s levels, it can change that carrier's mass severalfold, and the other values change with the mass.", "Masses are in electron masses, at the polar phonons' energy from each band edge, and α is the Fröhlich coupling. The model leaves out short-range forces, which can trap a carrier whatever its α.", "Here k is in the reciprocal vectors of the cell that is given.", "The remaining notes are on the crystal's structure and ground state.", "A real form can lie above another if it is made at high pressure or temperature. DFT can also misrank two forms, as r²SCAN puts rutile above anatase, and hcp Co above bcc.", "Without spin–orbit coupling, the gap in r²SCAN+rVV10 of a halide of Tl or Pb is typically about 10% too narrow.", "With spin–orbit coupling a gap in r²SCAN+rVV10 is usually too narrow, so it needn't be nearer the real one than the gap without."], "values": {"electron_frohlich_coupling": 2.32, "electron_polaron_binding_meV": 51, "electron_polaron_mass_m_e": 0.54, "hole_frohlich_coupling": 2.9, "hole_polaron_binding_meV": 65, "hole_polaron_mass_m_e": 0.96, "mean_longitudinal_polar_phonon_meV": 21}, "structure": {"cell": {"a": 4.131, "b": 11.875, "c": 4.788}, "sites": [["Tl", "4c", 0, 0.1107, 0.25], ["Cl", "4c", 0, 0.3606, 0.25]], "relaxed_in": "r²SCAN+rVV10", "starting_structure": "a calculated one from the Materials Project"}, "ground_state": {"method": "r²SCAN+rVV10", "program": "dft", "energy_above_hull_meV_per_atom": 14, "magnetic_order": "none"}, "notes_on_the_results": {"notes": ["ε∞ is 4.76 and ε₀ is 19.5, and 1/ε∞ − 1/ε₀, as a mean over directions, is 0.158. The longitudinal polar modes that screen most lie at about 21 meV.", "Electrons, at a point near k = (0.45, 0, 0): the conductivity mass is 0.34, and α uses ⟨√m⟩² = 0.34. Summed over the polar modes, α is 2.32, and with a mean phonon of 21 meV the length √(ħ/2mω) is 22.9 Å. The polaron is bound by 51.4 meV, and its mass is 0.54. Another valley at a point near k = (0, 1, 0.4), 0.08 eV further from the gap, is left out.", "Holes, at a point near k = (0, 1, 0.41): the conductivity mass is 0.51, and α uses ⟨√m⟩² = 0.53. Summed over the polar modes, α is 2.90, and with a mean phonon of 21 meV the length √(ħ/2mω) is 18.4 Å. The polaron is bound by 64.6 meV, and its mass is 0.96.", "The remaining notes are on the crystal's structure and ground state.", "The crystal lies 14 meV per atom above another structure of this formula, a measured one (COD 9008794) in space group Pm-3m."]}, "run_times": {"this_property": ["r²SCAN+rVV10 finite-difference Γ-point phonons with their ground state (4 atoms, 144 k-points): 14 s on 16 vCPUs (AMD EPYC).", "r²SCAN DFPT permittivity and Born charges with their ground state (4 atoms, 144 k-points, further k-points of its own for the field's response): 30 s on 4 vCPUs (AMD EPYC).", "r²SCAN+rVV10 single point with band energies, 4 runs (4 atoms, 72 k-points): from 4 s (bands at 8 k-points) to 13 s (bands at 105 k-points) on 4 vCPUs (AMD EPYC), summing to 34 s.", "Together these used 8.0 vCPU-minutes."]}}